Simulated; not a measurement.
{"series": "Core levels after a step on several surfaces: first ZrCp(NMe₂)₃ binds at X–H and loses NMe₂ as HNMe₂; and in this step NH₃ replaces the grafted group's NMe₂ with NH₂, releasing HNMe₂", "what_changes": "the surface", "about": "These values are gathered from the members' own records, and the series may have further members that aren't given here. A pair of members is compared in the methods that have both. The methods disagree on it if two put it in opposite orders, each by more than any stated margin, and it's otherwise too close to tell if one is within that margin. Signs are counted likewise. A percentage is null where the mean size is within the margin. Agreement between methods doesn't show that they're right.", "quantities": [{"quantity": "Zr 3d5/2 binding energy from the clean face's vacuum level, in eV", "methods_and_checks": ["Plane-wave PAW DFT in VASP 6.6.1, as the difference of total energies with and without a core hole, corrected on a surface for the hole's periodic images. Each functional takes the same structure, which r²SCAN+rVV10 in our DFT code relaxed, mostly from a learned potential's proposal. Each element's binding energies are tied to one measured line, so the functionals' agreement on their size shows little, and it's their changes between members that test them. The runs have a frozen core, and on our test molecules r²SCAN's 2p shifts of Al, Si, P and S were on average 6 to 7% larger than all-electron PySCF's, by up to 0.6 eV, and some metals' were off by as large a share or more. A small shift whose initial- and final-state parts nearly cancel can be off by a larger one. A member with unlike atoms of an element gives the sort that its note names. Unless the quantity names an element, that atom can be of another element from one member to the next, as the one that binds comes first. Outside metals each face has its own zero, its vacuum level, so a change of binding energy between faces includes that of their potentials, and spectra wouldn't show it as it stands. Members can differ in their site and coverage, and their own records have the known errors."], "members": [{"member": "α-cristobalite SiO₂(101) with 4.9 single silanols per nm²", "note": "3d5/2 of Zr in C7H13N2Zr, bonded to 2 N and 5 C, and to O of the surface; its own record has a doubt; its sort is unchecked against measurements", "r²SCAN": 186.51, "HSE06": 186.44, "PBEsol": 186.22}, {"member": "β-Si₃N₄(0001) with 6.0 NH₂ and 6.0 NH per nm²", "note": "3d5/2 of Zr in C7H13N2Zr, bonded to 2 N and 5 C, and to N of the surface; its sort is unchecked against measurements", "r²SCAN": 184.6, "HSE06": 184.52, "PBEsol": 184.31}], "agreement": {"margin": 0.1, "all methods": {"on_each_member's_sign": {"agree": 2, "disagree": 0}, "on_each_pair's_order": {"agree": 1, "disagree": 0}}, "HSE06 against r²SCAN": {"on_each_member's_sign": {"agree": 2, "disagree": 0}, "on_each_pair's_order": {"agree": 1, "disagree": 0}, "mean_difference": -0.075, "mean_absolute_difference_as_percent_of_the_mean_size": 0.0, "mean_absolute_difference_in_changes_between_members_as_percent_of_their_mean_size": 0.5}, "PBEsol against r²SCAN": {"on_each_member's_sign": {"agree": 2, "disagree": 0}, "on_each_pair's_order": {"agree": 1, "disagree": 0}, "mean_difference": -0.29, "mean_absolute_difference_as_percent_of_the_mean_size": 0.2, "mean_absolute_difference_in_changes_between_members_as_percent_of_their_mean_size": 0.0}}}, {"quantity": "N 1s binding energy from the clean face's vacuum level, in eV", "methods_and_checks": ["Plane-wave PAW DFT in VASP 6.6.1, as the difference of total energies with and without a core hole, corrected on a surface for the hole's periodic images. Each functional takes the same structure, which r²SCAN+rVV10 in our DFT code relaxed, mostly from a learned potential's proposal. Each element's binding energies are tied to one measured line, so the functionals' agreement on their size shows little, and it's their changes between members that test them. The runs have a frozen core, and on our test molecules r²SCAN's 2p shifts of Al, Si, P and S were on average 6 to 7% larger than all-electron PySCF's, by up to 0.6 eV, and some metals' were off by as large a share or more. A small shift whose initial- and final-state parts nearly cancel can be off by a larger one. A member with unlike atoms of an element gives the sort that its note names. Unless the quantity names an element, that atom can be of another element from one member to the next, as the one that binds comes first. Outside metals each face has its own zero, its vacuum level, so a change of binding energy between faces includes that of their potentials, and spectra wouldn't show it as it stands. Members can differ in their site and coverage, and their own records have the known errors."], "members": [{"member": "α-cristobalite SiO₂(101) with 4.9 single silanols per nm²", "note": "1s of N in C7H13N2Zr, bonded to 2 H and Zr; its own record has a doubt; its sort is unchecked against measurements", "r²SCAN": 403.36, "HSE06": 403.38, "PBEsol": 403.42}, {"member": "β-Si₃N₄(0001) with 6.0 NH₂ and 6.0 NH per nm²", "note": "1s of N in C7H13N2Zr, bonded to 2 H and Zr; its sort is unchecked against measurements", "r²SCAN": 401.3, "HSE06": 401.3, "PBEsol": 401.36}], "agreement": {"margin": 0.1, "all methods": {"on_each_member's_sign": {"agree": 2, "disagree": 0}, "on_each_pair's_order": {"agree": 1, "disagree": 0}}, "HSE06 against r²SCAN": {"on_each_member's_sign": {"agree": 2, "disagree": 0}, "on_each_pair's_order": {"agree": 1, "disagree": 0}, "mean_difference": 0.01, "mean_absolute_difference_as_percent_of_the_mean_size": 0.0, "mean_absolute_difference_in_changes_between_members_as_percent_of_their_mean_size": 1.0}, "PBEsol against r²SCAN": {"on_each_member's_sign": {"agree": 2, "disagree": 0}, "on_each_pair's_order": {"agree": 1, "disagree": 0}, "mean_difference": 0.06, "mean_absolute_difference_as_percent_of_the_mean_size": 0.0, "mean_absolute_difference_in_changes_between_members_as_percent_of_their_mean_size": 0.0}}}, {"quantity": "C 1s binding energy from the clean face's vacuum level, in eV", "methods_and_checks": ["Plane-wave PAW DFT in VASP 6.6.1, as the difference of total energies with and without a core hole, corrected on a surface for the hole's periodic images. Each functional takes the same structure, which r²SCAN+rVV10 in our DFT code relaxed, mostly from a learned potential's proposal. Each element's binding energies are tied to one measured line, so the functionals' agreement on their size shows little, and it's their changes between members that test them. The runs have a frozen core, and on our test molecules r²SCAN's 2p shifts of Al, Si, P and S were on average 6 to 7% larger than all-electron PySCF's, by up to 0.6 eV, and some metals' were off by as large a share or more. A small shift whose initial- and final-state parts nearly cancel can be off by a larger one. A member with unlike atoms of an element gives the sort that its note names. Unless the quantity names an element, that atom can be of another element from one member to the next, as the one that binds comes first. Outside metals each face has its own zero, its vacuum level, so a change of binding energy between faces includes that of their potentials, and spectra wouldn't show it as it stands. Members can differ in their site and coverage, and their own records have the known errors."], "members": [{"member": "α-cristobalite SiO₂(101) with 4.9 single silanols per nm²", "note": "1s of C in C7H13N2Zr, bonded to 3 H and N; its own record has a doubt; its sort is unchecked against measurements", "r²SCAN": 291.28, "HSE06": 291.3, "PBEsol": 291.25}, {"member": "β-Si₃N₄(0001) with 6.0 NH₂ and 6.0 NH per nm²", "note": "1s of C in C7H13N2Zr, bonded to H, 2 C and Zr; its sort is unchecked against measurements", "r²SCAN": 288.89, "HSE06": 289.01, "PBEsol": 288.94}], "agreement": {"margin": 0.1, "all methods": {"on_each_member's_sign": {"agree": 2, "disagree": 0}, "on_each_pair's_order": {"agree": 1, "disagree": 0}}, "HSE06 against r²SCAN": {"on_each_member's_sign": {"agree": 2, "disagree": 0}, "on_each_pair's_order": {"agree": 1, "disagree": 0}, "mean_difference": 0.07, "mean_absolute_difference_as_percent_of_the_mean_size": 0.0, "mean_absolute_difference_in_changes_between_members_as_percent_of_their_mean_size": 4.2}, "PBEsol against r²SCAN": {"on_each_member's_sign": {"agree": 2, "disagree": 0}, "on_each_pair's_order": {"agree": 1, "disagree": 0}, "mean_difference": 0.01, "mean_absolute_difference_as_percent_of_the_mean_size": 0.0, "mean_absolute_difference_in_changes_between_members_as_percent_of_their_mean_size": 3.3}}}, {"quantity": "shift from the substrate's own line, of a surface atom that the species has changed, in eV", "methods_and_checks": ["Plane-wave PAW DFT in VASP 6.6.1, as the difference of total energies with and without a core hole, corrected on a surface for the hole's periodic images. Each functional takes the same structure, which r²SCAN+rVV10 in our DFT code relaxed, mostly from a learned potential's proposal. Each element's binding energies are tied to one measured line, so the functionals' agreement on their size shows little, and it's their changes between members that test them. The runs have a frozen core, and on our test molecules r²SCAN's 2p shifts of Al, Si, P and S were on average 6 to 7% larger than all-electron PySCF's, by up to 0.6 eV, and some metals' were off by as large a share or more. A small shift whose initial- and final-state parts nearly cancel can be off by a larger one. A member with unlike atoms of an element gives the sort that its note names. Unless the quantity names an element, that atom can be of another element from one member to the next, as the one that binds comes first. Outside metals each face has its own zero, its vacuum level, so a change of binding energy between faces includes that of their potentials, and spectra wouldn't show it as it stands. Members can differ in their site and coverage, and their own records have the known errors."], "members": [{"member": "α-cristobalite SiO₂(101) with 4.9 single silanols per nm²", "note": "1s of surface O bonded to Si, and to Zr of the species; its own record has a doubt; its sort is unchecked against measurements", "r²SCAN": -1.54, "HSE06": -1.55, "PBEsol": -1.46}, {"member": "β-Si₃N₄(0001) with 6.0 NH₂ and 6.0 NH per nm²", "note": "1s of surface N bonded to H and Si, and to Zr of the species; its sort is unchecked against measurements", "r²SCAN": -0.14, "HSE06": -0.14, "PBEsol": -0.14}], "agreement": {"margin": 0.1, "all methods": {"on_each_member's_sign": {"agree": 2, "disagree": 0}, "on_each_pair's_order": {"agree": 1, "disagree": 0}}, "HSE06 against r²SCAN": {"on_each_member's_sign": {"agree": 2, "disagree": 0}, "on_each_pair's_order": {"agree": 1, "disagree": 0}, "mean_difference": -0.005, "mean_absolute_difference_as_percent_of_the_mean_size": 0.6, "mean_absolute_difference_in_changes_between_members_as_percent_of_their_mean_size": 0.7}, "PBEsol against r²SCAN": {"on_each_member's_sign": {"agree": 2, "disagree": 0}, "on_each_pair's_order": {"agree": 1, "disagree": 0}, "mean_difference": 0.04, "mean_absolute_difference_as_percent_of_the_mean_size": 4.8, "mean_absolute_difference_in_changes_between_members_as_percent_of_their_mean_size": 5.7}}}]}